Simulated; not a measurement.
{"formula": "AgMg2InS4", "space_group": "I-42m", "property": "surface energy and band edges", "of": {"face": "(0 0 1)", "termination": "half a plane of Mg, with 2 S at 1.35 Å beneath it as cut"}, "method": {"name": "r²SCAN on a slab, with HSE06 for the band edges that are marked so", "program": "dft", "known_error": "In our tests on ten faces, ionisation energies were on average 0.4 eV off in HSE06 and 0.8 in r²SCAN, and up to 1.1 and 1.7 too low (MgO), and seven faces' affinities 0.3 and 0.4 eV off on average, and up to 0.9 and 1.2; the surface energy is untested."}, "notes": ["Those differ slightly, which adds to the error of any difference between the runs, and can by itself fail a check.", "The cut leaves half of one plane on each side, and a face that ends in a whole plane can have very different values.", "The cut breaks 11.9 Mg–S (2.45 Å) bonds per nm², for the two new faces together.", "The slab is bare and stoichiometric. A learned potential (PET-OMat) chose its cut and starting positions, from which r²SCAN relaxed it, with its middle held. A reconstruction may have been missed.", "The remaining notes are on the crystal's structure and ground state.", "r²SCAN puts Cu's and Ag's filled d levels too high, so such a compound's gap is typically 0.6 to 1.1 eV too narrow, and can close."], "caution": "Some of these results are doubtful; see the notes after them.", "values": {"surface_energy_J_per_m2": 0.95, "ionisation_energy_eV": 5.7, "electron_affinity_eV": 3.48, "ionisation_energy_hse06_eV": 6.17, "electron_affinity_hse06_eV": 3.35, "gap_at_face_eV": 2.22, "tensile_surface_stress_averaged_over_directions_N_per_m": -0.3, "outer_atoms_move_out_from_slab_middle_A": {"Mg": -1.21}}, "structure": {"cell": {"a": 5.797, "c": 11.238}, "sites": [["Ag", "2a", 0, 0, 0], ["Mg", "4d", 0, 0.5, 0.25], ["In", "2b", 0, 0, 0.5], ["S", "8i", 0.2429, 0.2429, 0.3698]], "relaxed_in": "r²SCAN", "starting_structure": "a calculated one from the Alexandria database", "slab": {"atoms": 32, "thickness_A": 22.5, "surface_cell": {"a": 5.8, "b": 5.8, "gamma": 90.0}}}, "ground_state": {"method": "r²SCAN", "program": "dft", "energy_above_hull_meV_per_atom": 15, "magnetic_order": "none"}, "notes_on_the_results": {"notes": ["Relaxing moves Mg atoms by up to 1.2 Å, so the values are of a face that has rearranged, and may no longer end as it was cut.", "Another cut of this face gives 0.84 J/m², as the mean of its two sides.", "Another cut of this face, which the learned potential puts about as low or lower, wasn't calculated to the end or failed a check."]}, "run_times": {"this_property": ["The learned potential PET-OMat, first guess at the structure, which DFT may not use (8 atoms): 7 s on 4 vCPUs (AMD EPYC).", "The learned potential PET-OMat, screening and relaxations of candidate slabs, 3 runs (at most 128 atoms): from 48 s (1 face) to 4.1 min (13 faces) on 16 vCPUs, summing to 6.2 min.", "r²SCAN single point, 8 runs: from 15 s (40 atoms, 9 k-points, cell with vacuum) to 66 s (64 atoms, 49 k-points, cell with vacuum) on 16 vCPUs (AMD EPYC), summing to 4.8 min.", "r²SCAN single point, 12 runs: from 7 s (8 atoms, 54 k-points) to 64 s (8 atoms, 1,200 k-points) on 4 vCPUs (AMD EPYC), summing to 5.4 min.", "r²SCAN relaxation in a fixed cell, 6 runs (cell with vacuum): from 11 s (24 atoms, 9 k-points, 4 steps) to 52 s (64 atoms, 6 k-points, 5 steps) on 16 vCPUs (AMD EPYC), summing to 2.7 min.", "r²SCAN single point with band energies, 3 runs (cell with vacuum): from 34 s (32 atoms, 16 k-points, bands at 28 k-points) to 87 s (64 atoms, 8 k-points, bands at 18 k-points) on 16 vCPUs (AMD EPYC), summing to 2.7 min.", "r²SCAN single point with band energies (8 atoms, 75 k-points, bands at 1 k-point): 5 s on 4 vCPUs (AMD EPYC).", "HSE06 single point (8 atoms, 75 k-points): 21 s on 16 vCPUs (Intel Xeon).", "HSE06 single point, 4 runs (cell with vacuum): from 2.2 min (24 atoms, 4 k-points) to 35 min (48 atoms, 3 k-points) on 16 vCPUs (AMD EPYC), summing to 56 min.", "r²SCAN relaxation in a fixed cell, 2 runs (4 k-points, cell with vacuum, 7 steps): 2.6 min (48 atoms) and 4.0 min (64 atoms) on 16 vCPUs (AMD EPYC).", "r²SCAN single point, 2 runs (9 k-points, cell with vacuum): 51 s (64 atoms) and 61 s (48 atoms) on 16 vCPUs (AMD EPYC).", "r²SCAN single point (48 atoms, 4 k-points, cell with vacuum): 58 s on 4 vCPUs (AMD EPYC).", "r²SCAN single point with band energies (64 atoms, 9 k-points, bands at 16 k-points, cell with vacuum): 4.5 min on 16 vCPUs (AMD EPYC).", "Together these used 23 vCPU-hours.", "These runs were for 5 cuts of its faces together."]}}